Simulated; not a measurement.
{"formula": "RbPuTe2", "space_group": "R-3m", "property": "magnetic ground state among collinear orders", "method": {"name": "r²SCAN+rVV10", "program": "dft", "known_error": "On compounds of Ce, Yb and the actinides in our tests, it told rightly whether a magnet has a net moment or is an antiferromagnet in 29 of 41, and gave moments to 30 of 43 that have no magnetic order."}, "notes": ["The moments are spins alone, and a site's is that within a sphere whose radius is about 0.4 of its atom's shortest bond.", "The values with spin–orbit coupling rest on a further run, with no atom moved and the spins started along c. All the others leave it out. A small change in an actinide's spin doesn't show that the coupling matters little.", "A partly filled 5f shell has several states in r²SCAN, and a calculation can end in one that is up to 0.1 eV per atom above the lowest, with another gap and another ranking of the magnetic orders.", "The moments on plutonium are the spins alone, without the orbital moment, which opposes the spin and is usually as large or larger. The real moments on plutonium, and their order, may be quite different, or they may vanish. With five 5f electrons plutonium's real moment is about 1 μB at most, and with six it is zero, so a larger spin here doesn't mean a larger real moment."], "caution": "Some of these results are doubtful; see the notes after them.", "values": {"magnetic_order": "ferromagnetic", "kind_of_order_is_decided_in_this_method": false, "net_moment_μB_per_formula_unit": 5.0, "magnetisation_T": 0.38, "site_moments_μB": {"Pu": 4.97, "Te": -0.08}, "with_spin_orbit": {"sizes_of_spin_moments_μB": {"Pu": 4.79}, "net_spin_moment_μB_per_formula_unit": 4.86}, "without_it_on_the_same_k_points": {"sizes_of_spin_moments_μB": {"Pu": 4.97}, "net_spin_moment_μB_per_formula_unit": 5.0}, "list_of_orders_from_another_structure_or_filling": [{"order": "spins opposed in none of the Pu–Pu pairs at 4.60 Å and all at 8.76 Å", "energy_meV_per_magnetic_atom": -1.5}, {"order": "parallel spins", "energy_meV_per_magnetic_atom": 0}, {"order": "spins opposed in all of the Pu–Pu pairs at 4.60 Å and none at 8.76 Å", "energy_meV_per_magnetic_atom": 7.5}, {"order": "spins opposed in all of the Pu–Pu pairs at 4.60 Å and all at 8.76 Å", "energy_meV_per_magnetic_atom": 7.7}]}, "structure": {"cell": {"a": 4.621, "c": 25.049}, "sites": [["Rb", "3a", 0, 0, 0], ["Pu", "3b", 0, 0, 0.5], ["Te", "6c", 0, 0, 0.2345]], "relaxed_in": "r²SCAN+rVV10", "starting_structure": "a calculated one from the Alexandria database"}, "ground_state": {"method": "r²SCAN+rVV10", "program": "dft", "energy_above_hull_meV_per_atom": 0}, "notes_on_the_results": {"notes": ["By their coarse meshes of k-points, the list's energies can be several meV off.", "The runs in the list of orders had another structure, spin state or filling of the orbitals than the ground state, so their energies don't measure the coupling of its spins.", "The magnetic order is undecided, since the lowest states are too close to rank with confidence. One of them has opposed spins and no net moment, and the values are for another.", "No state is clearly lower than this one, of those found from 13 collinear starts. The list's distances and energies, per Pu, are from rougher runs with fewer k-points, on one structure close to the final one. With the two compared states relaxed and with the full k-points, the best other state lies 0.2 meV per Pu lower. That is so slight that parallel spins are shown by convention. The list leaves out further states, from +11.9 up.", "Parallel spins gain 92 meV per Pu on leaving the crystal's symmetry, under which the electrons share a degenerate level's orbitals equally. That comes from filling some of those orbitals rather than others, together with the distortion, and mostly from the filling if the atoms hardly move.", "Spin–orbit coupling, which the search of orders leaves out, splits an f shell's levels by itself, so the real crystal may gain nothing by distorting.", "A distortion to a lower symmetry strains the crystal by up to 1.1%, which is averaged out in the structure that is given.", "In r²SCAN+rVV10, a gap as narrow as this crystal's is often half the real one, or less."]}}